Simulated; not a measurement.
{"formula": "Sr6YGa(BO3)6", "space_group": "R-3", "property": "shifts of the vibrations at Γ with pressure", "method": {"name": "harmonic modes at Γ, from force constants by perturbation theory in r²SCAN, in cells with 2% less and more volume, with the shape and atoms relaxed", "program": "The DFT code, with our own scripts for the modes and their slopes", "known_error": "In our tests on 14 insulators without moments, half of 62 measured slopes, all under 10 cm⁻¹ per GPa, were met within 0.4, and nine in ten within 1.1."}, "notes": ["A Grüneisen parameter is −d ln ν/d ln V, and a slope is that times the frequency over the bulk modulus, both at zero pressure and 0 K.", "In our tests, two codes' Grüneisen parameters differed by up to 0.15 for lines above 170 cm⁻¹, and mostly by up to 0.4 for those from 90 to 150, and none under 90 was compared. For a line near 90 cm⁻¹ that pressure softens fast, they were −5.9 and −4.4.", "Polar modes are taken at their transverse frequencies.", "The remaining notes are on the crystal's structure and ground state.", "The gap in r²SCAN is typically 20 to 30% too narrow, by our tests."], "values": {"highest_mode_slope_cm-1_per_GPa": 6.7, "highest_mode_gruneisen_parameter": 0.46, "least_gruneisen_parameter_of_modes_from_50_cm-1": -0.08, "modes": [{"frequency_cm-1": 96, "symmetry": "Ag", "allowed_in": "Raman", "gruneisen_parameter": 3.9, "slope_cm-1_per_GPa": 4.2, "kinetic_energy_and_motion": "Sr 88%"}, {"frequency_cm-1": 101, "symmetry": "Au", "allowed_in": "infrared", "gruneisen_parameter": 3.4, "slope_cm-1_per_GPa": 3.8, "kinetic_energy_and_motion": "Sr 87%"}, {"frequency_cm-1": 102, "symmetry": "Eu", "allowed_in": "infrared", "gruneisen_parameter": 1.6, "slope_cm-1_per_GPa": 1.8, "kinetic_energy_and_motion": "Sr 75%"}, {"frequency_cm-1": 104, "symmetry": "Eg", "allowed_in": "Raman", "gruneisen_parameter": 1.9, "slope_cm-1_per_GPa": 2.2, "kinetic_energy_and_motion": "Sr 95%"}, {"frequency_cm-1": 112, "symmetry": "Ag", "allowed_in": "Raman", "gruneisen_parameter": 1.8, "slope_cm-1_per_GPa": 2.3, "kinetic_energy_and_motion": "Sr 75%, O 24%"}, {"frequency_cm-1": 120, "symmetry": "Eu", "allowed_in": "infrared", "gruneisen_parameter": 1.6, "slope_cm-1_per_GPa": 2.2, "kinetic_energy_and_motion": "Sr 71%, Y 16%"}, {"frequency_cm-1": 122, "symmetry": "Au", "allowed_in": "infrared", "gruneisen_parameter": 3.1, "slope_cm-1_per_GPa": 4.2, "kinetic_energy_and_motion": "Sr 41%, O 31%, Y 19%"}, {"frequency_cm-1": 136, "symmetry": "Eg", "allowed_in": "Raman", "gruneisen_parameter": 2.0, "slope_cm-1_per_GPa": 3.0, "kinetic_energy_and_motion": "Sr 93%"}, {"frequency_cm-1": 149, "symmetry": "Ag", "allowed_in": "Raman", "gruneisen_parameter": 1.9, "slope_cm-1_per_GPa": 3.2, "kinetic_energy_and_motion": "Sr 93%"}, {"frequency_cm-1": 153, "symmetry": "Eu", "allowed_in": "infrared", "gruneisen_parameter": 1.2, "slope_cm-1_per_GPa": 2.0, "kinetic_energy_and_motion": "O 30%, Y 25%, Ga 22%"}, {"frequency_cm-1": 155, "symmetry": "Ag", "allowed_in": "Raman", "gruneisen_parameter": 2.4, "slope_cm-1_per_GPa": 4.1, "kinetic_energy_and_motion": "O 73%, Sr 19%"}, {"frequency_cm-1": 156, "symmetry": "Au", "allowed_in": "infrared", "gruneisen_parameter": 1.5, "slope_cm-1_per_GPa": 2.6, "kinetic_energy_and_motion": "Sr 66%, Ga 23%"}, {"frequency_cm-1": 170, "symmetry": "Au", "allowed_in": "infrared", "gruneisen_parameter": 1.74, "slope_cm-1_per_GPa": 3.3, "kinetic_energy_and_motion": "O 53%, Y 31%"}, {"frequency_cm-1": 172, "symmetry": "Eg", "allowed_in": "Raman", "gruneisen_parameter": 1.3, "slope_cm-1_per_GPa": 2.5, "kinetic_energy_and_motion": "Sr 90%"}, {"frequency_cm-1": 184, "symmetry": "Eu", "allowed_in": "infrared", "gruneisen_parameter": 2.22, "slope_cm-1_per_GPa": 4.6, "kinetic_energy_and_motion": "O 55%, Sr 19%, Y 15%"}, {"frequency_cm-1": 197, "symmetry": "Eg", "allowed_in": "Raman", "gruneisen_parameter": 1.63, "slope_cm-1_per_GPa": 3.6, "kinetic_energy_and_motion": "O 84%; shifts BO₃ groups"}, {"frequency_cm-1": 199, "symmetry": "Eu", "allowed_in": "infrared", "gruneisen_parameter": 1.51, "slope_cm-1_per_GPa": 3.4, "kinetic_energy_and_motion": "O 51%, Sr 39%"}, {"frequency_cm-1": 208, "symmetry": "Ag", "allowed_in": "Raman", "gruneisen_parameter": 2.22, "slope_cm-1_per_GPa": 5.2, "kinetic_energy_and_motion": "O 81%"}, {"frequency_cm-1": 214, "symmetry": "Au", "allowed_in": "infrared", "gruneisen_parameter": 1.16, "slope_cm-1_per_GPa": 2.8, "kinetic_energy_and_motion": "O 39%, Sr 30%, Ga 17%"}, {"frequency_cm-1": 215, "symmetry": "Eg", "allowed_in": "Raman", "gruneisen_parameter": 1.6, "slope_cm-1_per_GPa": 3.9, "kinetic_energy_and_motion": "O 86%"}, {"frequency_cm-1": 222, "symmetry": "Eu", "allowed_in": "infrared", "gruneisen_parameter": 1.86, "slope_cm-1_per_GPa": 4.6, "kinetic_energy_and_motion": "O 72%"}, {"frequency_cm-1": 232, "symmetry": "Eg", "allowed_in": "Raman", "gruneisen_parameter": 1.51, "slope_cm-1_per_GPa": 3.9, "kinetic_energy_and_motion": "O 89%"}, {"frequency_cm-1": 232, "symmetry": "Au", "allowed_in": "infrared", "gruneisen_parameter": 1.42, "slope_cm-1_per_GPa": 3.7, "kinetic_energy_and_motion": "O 74%"}, {"frequency_cm-1": 239, "symmetry": "Ag", "allowed_in": "Raman", "gruneisen_parameter": 1.69, "slope_cm-1_per_GPa": 4.5, "kinetic_energy_and_motion": "O 86%; turns BO₃ groups"}, {"frequency_cm-1": 243, "symmetry": "Eu", "allowed_in": "infrared", "gruneisen_parameter": 1.56, "slope_cm-1_per_GPa": 4.2, "kinetic_energy_and_motion": "O 81%; turns BO₃ groups"}, {"frequency_cm-1": 256, "symmetry": "Eg", "allowed_in": "Raman", "gruneisen_parameter": 1.59, "slope_cm-1_per_GPa": 4.6, "kinetic_energy_and_motion": "O 85%; shifts BO₃ groups"}, {"frequency_cm-1": 268, "symmetry": "Au", "allowed_in": "infrared", "gruneisen_parameter": 1.68, "slope_cm-1_per_GPa": 5.0, "kinetic_energy_and_motion": "O 55%, Ga 27%"}, {"frequency_cm-1": 280, "symmetry": "Au", "allowed_in": "infrared", "gruneisen_parameter": 1.35, "slope_cm-1_per_GPa": 4.2, "kinetic_energy_and_motion": "O 80%"}, {"frequency_cm-1": 287, "symmetry": "Ag", "allowed_in": "Raman", "gruneisen_parameter": 1.41, "slope_cm-1_per_GPa": 4.5, "kinetic_energy_and_motion": "O 82%; shifts BO₃ groups"}, {"frequency_cm-1": 299, "symmetry": "Eu", "allowed_in": "infrared", "gruneisen_parameter": 1.16, "slope_cm-1_per_GPa": 3.9, "kinetic_energy_and_motion": "O 65%, Ga 19%; shifts BO₃ groups"}, {"frequency_cm-1": 304, "symmetry": "Eg", "allowed_in": "Raman", "gruneisen_parameter": 1.21, "slope_cm-1_per_GPa": 4.1, "kinetic_energy_and_motion": "O 87%; shifts BO₃ groups"}, {"frequency_cm-1": 334, "symmetry": "Eu", "allowed_in": "infrared", "gruneisen_parameter": 1.3, "slope_cm-1_per_GPa": 4.9, "kinetic_energy_and_motion": "O 74%, Ga 21%; turns BO₃ groups"}, {"frequency_cm-1": 336, "symmetry": "Au", "allowed_in": "infrared", "gruneisen_parameter": 1.35, "slope_cm-1_per_GPa": 5.1, "kinetic_energy_and_motion": "O 84%"}, {"frequency_cm-1": 338, "symmetry": "Ag", "allowed_in": "Raman", "gruneisen_parameter": 0.98, "slope_cm-1_per_GPa": 3.7, "kinetic_energy_and_motion": "O 88%"}, {"frequency_cm-1": 340, "symmetry": "Eu", "allowed_in": "infrared", "gruneisen_parameter": 1.8, "slope_cm-1_per_GPa": 6.9, "kinetic_energy_and_motion": "O 75%"}, {"frequency_cm-1": 347, "symmetry": "Eg", "allowed_in": "Raman", "gruneisen_parameter": 1.94, "slope_cm-1_per_GPa": 7.6, "kinetic_energy_and_motion": "O 94%; turns BO₃ groups"}, {"frequency_cm-1": 372, "symmetry": "Au", "allowed_in": "infrared", "gruneisen_parameter": 1.62, "slope_cm-1_per_GPa": 6.7, "kinetic_energy_and_motion": "O 87%; turns BO₃ groups"}, {"frequency_cm-1": 432, "symmetry": "Ag", "allowed_in": "Raman", "gruneisen_parameter": 1.2, "slope_cm-1_per_GPa": 5.8, "kinetic_energy_and_motion": "O 89%; turns BO₃ groups"}, {"frequency_cm-1": 584, "symmetry": "Eg", "allowed_in": "Raman", "gruneisen_parameter": 0.34, "slope_cm-1_per_GPa": 2.2, "kinetic_energy_and_motion": "O 91%; bends BO₃ groups"}, {"frequency_cm-1": 585, "symmetry": "Eu", "allowed_in": "infrared", "gruneisen_parameter": 0.35, "slope_cm-1_per_GPa": 2.3, "kinetic_energy_and_motion": "O 91%; bends BO₃ groups"}, {"frequency_cm-1": 589, "symmetry": "Au", "allowed_in": "infrared", "gruneisen_parameter": 0.34, "slope_cm-1_per_GPa": 2.3, "kinetic_energy_and_motion": "O 92%; bends BO₃ groups"}, {"frequency_cm-1": 591, "symmetry": "Ag", "allowed_in": "Raman", "gruneisen_parameter": 0.37, "slope_cm-1_per_GPa": 2.5, "kinetic_energy_and_motion": "O 92%; bends BO₃ groups"}, {"frequency_cm-1": 598, "symmetry": "Au", "allowed_in": "infrared", "gruneisen_parameter": 0.29, "slope_cm-1_per_GPa": 1.9, "kinetic_energy_and_motion": "O 90%; bends BO₃ groups"}, {"frequency_cm-1": 604, "symmetry": "Eg", "allowed_in": "Raman", "gruneisen_parameter": 0.33, "slope_cm-1_per_GPa": 2.3, "kinetic_energy_and_motion": "O 91%; bends BO₃ groups"}, {"frequency_cm-1": 611, "symmetry": "Ag", "allowed_in": "Raman", "gruneisen_parameter": 0.35, "slope_cm-1_per_GPa": 2.4, "kinetic_energy_and_motion": "O 86%; bends BO₃ groups"}, {"frequency_cm-1": 617, "symmetry": "Eu", "allowed_in": "infrared", "gruneisen_parameter": 0.34, "slope_cm-1_per_GPa": 2.3, "kinetic_energy_and_motion": "O 89%; bends BO₃ groups"}, {"frequency_cm-1": 746, "symmetry": "Eu", "allowed_in": "infrared", "gruneisen_parameter": -0.08, "slope_cm-1_per_GPa": -0.7, "kinetic_energy_and_motion": "B 79%, O 21%; bends BO₃ groups"}, {"frequency_cm-1": 752, "symmetry": "Au", "allowed_in": "infrared", "gruneisen_parameter": -0.05, "slope_cm-1_per_GPa": -0.4, "kinetic_energy_and_motion": "B 78%, O 22%; bends BO₃ groups"}, {"frequency_cm-1": 763, "symmetry": "Eg", "allowed_in": "Raman", "gruneisen_parameter": -0.01, "slope_cm-1_per_GPa": -0.1, "kinetic_energy_and_motion": "B 77%, O 23%; bends BO₃ groups"}, {"frequency_cm-1": 769, "symmetry": "Ag", "allowed_in": "Raman", "gruneisen_parameter": 0.02, "slope_cm-1_per_GPa": 0.1, "kinetic_energy_and_motion": "B 75%, O 25%; bends BO₃ groups"}, {"frequency_cm-1": 925, "symmetry": "Au", "allowed_in": "infrared", "gruneisen_parameter": 0.27, "slope_cm-1_per_GPa": 2.8, "kinetic_energy_and_motion": "O 99%; stretches B–O symmetrically"}, {"frequency_cm-1": 930, "symmetry": "Eg", "allowed_in": "Raman", "gruneisen_parameter": 0.31, "slope_cm-1_per_GPa": 3.2, "kinetic_energy_and_motion": "O 99%; stretches B–O symmetrically"}, {"frequency_cm-1": 937, "symmetry": "Eu", "allowed_in": "infrared", "gruneisen_parameter": 0.3, "slope_cm-1_per_GPa": 3.1, "kinetic_energy_and_motion": "O 99%; stretches B–O symmetrically"}, {"frequency_cm-1": 945, "symmetry": "Ag", "allowed_in": "Raman", "gruneisen_parameter": 0.28, "slope_cm-1_per_GPa": 3.0, "kinetic_energy_and_motion": "O 99%; stretches B–O symmetrically"}, {"frequency_cm-1": 1198, "symmetry": "Eg", "allowed_in": "Raman", "gruneisen_parameter": 0.42, "slope_cm-1_per_GPa": 5.7, "kinetic_energy_and_motion": "B 76%, O 24%; stretches B–O antisymmetrically"}, {"frequency_cm-1": 1208, "symmetry": "Au", "allowed_in": "infrared", "gruneisen_parameter": 0.39, "slope_cm-1_per_GPa": 5.3, "kinetic_energy_and_motion": "B 77%, O 23%; stretches B–O antisymmetrically"}, {"frequency_cm-1": 1234, "symmetry": "Eu", "allowed_in": "infrared", "gruneisen_parameter": 0.27, "slope_cm-1_per_GPa": 3.8, "kinetic_energy_and_motion": "B 74%, O 26%; stretches B–O antisymmetrically"}, {"frequency_cm-1": 1291, "symmetry": "Ag", "allowed_in": "Raman", "gruneisen_parameter": 0.18, "slope_cm-1_per_GPa": 2.6, "kinetic_energy_and_motion": "B 73%, O 27%; stretches B–O antisymmetrically"}, {"frequency_cm-1": 1293, "symmetry": "Eg", "allowed_in": "Raman", "gruneisen_parameter": 0.33, "slope_cm-1_per_GPa": 4.8, "kinetic_energy_and_motion": "B 73%, O 27%; stretches B–O antisymmetrically"}, {"frequency_cm-1": 1295, "symmetry": "Eu", "allowed_in": "infrared", "gruneisen_parameter": 0.48, "slope_cm-1_per_GPa": 6.9, "kinetic_energy_and_motion": "B 73%, O 27%; stretches B–O antisymmetrically"}, {"frequency_cm-1": 1310, "symmetry": "Au", "allowed_in": "infrared", "gruneisen_parameter": 0.34, "slope_cm-1_per_GPa": 5.0, "kinetic_energy_and_motion": "B 73%, O 27%; stretches B–O antisymmetrically"}, {"frequency_cm-1": 1321, "symmetry": "Ag", "allowed_in": "Raman", "gruneisen_parameter": 0.46, "slope_cm-1_per_GPa": 6.7, "kinetic_energy_and_motion": "B 69%, O 31%; stretches B–O antisymmetrically"}], "bulk_modulus_GPa": 89, "percent_change_of_axes_for_1_percent_of_volume": {"a": 0.4, "c": 0.19}}, "structure": {"cell": {"a": 12.189, "c": 9.134}, "sites": [["Sr", "18f", 0.0422, 0.4715, 0.305], ["Y", "3a", 0, 0, 0], ["Ga", "3b", 0, 0, 0.5], ["B", "18f", 0.057, 0.1919, 0.2419], ["O", "18f", 0.0071, 0.2629, 0.1913], ["O", "18f", 0.0323, 0.8714, 0.1511], ["O", "18f", 0.0433, 0.1563, 0.388]], "relaxed_in": "r²SCAN", "starting_structure": "a calculated one from the Materials Cloud three-dimensional crystals database, as copied in the data set Massive Atomic Diversity"}, "ground_state": {"method": "r²SCAN", "program": "dft", "energy_above_hull_meV_per_atom": 0, "magnetic_order": "none"}, "notes_on_the_results": {"notes": ["A separate calculation of its harmonic spectrum, by frozen waves, found no imaginary mode at its own wavevectors."]}, "run_times": {"this_property": ["r²SCAN relaxation in a fixed cell, 5 runs (32 atoms, 100 k-points): from 10 s (1 step) to 25 s (5 steps) on 16 vCPUs (AMD EPYC), summing to 91 s.", "r²SCAN DFPT Γ-point phonons with their ground state, 3 runs (32 atoms, 3×3×3 k-mesh): 32 to 43 s each on 16 vCPUs (AMD EPYC), summing to 1.9 min.", "Together these used 55 vCPU-minutes."]}}